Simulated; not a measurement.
{"formula": "CaLa12Ni6", "space_group": "Im-3", "property": "magnetic moments under pressure", "method": {"name": "r²SCAN, from cells of slightly less and more volume with the shape and atoms relaxed, at 0 K", "program": "dft", "known_error": "In our tests of r²SCAN on three strongly magnetic metals, the net moment's fall with pressure was within 12% of the measured one in two of them, but three times too small in YFe₂, and in 29 crystals whose d ln m/d ln V was 1 or more, another meta-GGA found no magnetic order in half, and typically differed by a factor of two in the rest."}, "caution": "Some of these results are doubtful; see the notes after them.", "values": {"log_moment_slope_with_log_volume": null, "hydrostatic_bulk_modulus_GPa": 32.1}, "structure": {"cell": {"a": 10.405}, "sites": [["Ca", "2a", 0, 0, 0], ["La", "24g", 0, 0.1864, 0.3198], ["Ni", "12e", 0.1222, 0, 0.5]], "relaxed_in": "r²SCAN", "starting_structure": "a calculated one from the Alexandria database"}, "ground_state": {"method": "r²SCAN", "program": "dft", "energy_above_hull_meV_per_atom": 22, "magnetic_order": "ferromagnetic", "kind_of_order_is_decided_in_this_method": false}, "notes_on_the_results": {"notes": ["With 2% less and more volume (steps of 0.02 in ln V), and the shape and atoms relaxed, in the same magnetic order, the pressure changes by +0.67 and −0.62 GPa, which is a bulk modulus of 32.1 GPa.", "The integral of the spin density's size, which is 0.09 μB per atom, changes by +11.92% when squeezed and by −21.66% when stretched. Those make no single slope, as where the spin state changes. The squeezed side alone gives a d ln m/d ln V of −5.96 and the stretched side −10.83, and neither counts as a result.", "Its elastic constants didn't settle whether the structure is mechanically stable, and these results are for it with its symmetry kept.", "The remaining notes are on the crystal's structure and ground state.", "The magnetic order is undecided, since a rougher run with opposed spins, which are slight within the atomic spheres, ended near or below parallel spins and wasn't followed up. DFT often gives a metal weak moments that the real one lacks, so this one's may not be real."]}, "run_times": {"this_property": ["r²SCAN relaxation in a fixed cell, 3 runs (19 atoms, 6×6×6 k-mesh, spin-polarised): from 75 s (2 steps) to 5.2 min (4 steps) on 16 vCPUs (Intel Xeon), summing to 9.2 min."]}}